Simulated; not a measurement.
{"material": "amorphous Nb₄₀Ti₃₄La₂₆ oxide", "family": "optical oxide films and glasses", "design": {"base": "Nb", "second": "La", "second_percent": 26, "third": "Ti", "third_percent": 34, "fourth": null, "fourth_percent": 0}, "nominal_atomic_percent": {"La": 8.47, "Nb": 13.03, "O": 67.43, "Ti": 11.07}, "method": "One cell of this glass, which learned potentials quenched from the melt and DFT then relaxed. One cell's values scatter about the glass's. Springs kept the hot anions from pairing. So fast a quench leaves more disorder than a real glass has, and the composition may really crystallise or unmix. VASP then calculated the cells in r²SCAN+rVV10 at one k-point, without spin. A cell counts as relaxed if no force is over 0.15 eV/Å. A learned potential proposes how the ions follow a strain or a field, and directions in which it slides are pinned. That can leave one cell's modulus a fifth too high. The moduli are Voigt's averages, an upper bound. Neighbours are counted within 1.32 times the cation's usual distance to its three nearest anions, and their means are over the cations. The mean bond length averages each kind of bond's median. The formation energy is from the elements' crystals and molecules, whose runs had their own cutoff and k-meshes, with no correction. The electrons' responses are plain r²SCAN's. The spectrum is of independent electrons on a finer mesh, with the empty bands raised by HSE06's shift. Tauc's line is fitted where α is 30,000 to 200,000 per cm, and no gap is given where it ends well below the cells' lowest transitions. The index is at 633 nm, from ε∞ in a finite field, with that spectrum's dispersion.", "check_against_measurements": {"summary": "Against measurements on dense films and bulk glasses of oxides and oxynitrides, this method's mean error, and its root-mean-square error in a change, were: density 1% low and 5% (45 cases); Young's modulus 18% low and 21% (29 cases); index 1% high and 3% (34 cases); dielectric constant κ 3% low and 37% (76 cases); Tauc gap 13% low and 23% (31 cases, and 1 with no value). Over amorphous materials of all sorts, they were 1% high and 2% for 50 bond lengths, and 1% high and 13% for 53 coordination numbers. No formation energy or thermal conductivity was compared.", "properties": {"density": {"bar": "met", "least_change_taken_as_resolved": "12%"}, "Young's modulus": {"bar": "missed, with an error in a change of 21% (23% among films), against a bar of 11% and 64% for predicting no change", "least_change_taken_as_resolved": "26%"}, "refractive index": {"bar": "missed, with an error in a change of 4.1% among films, against a bar of 3.5% and 19% for predicting no change", "least_change_taken_as_resolved": "7%"}, "dielectric constant κ": {"bar": "missed, with an error in a change of 37% (45% among films), against a bar of 15% and 90% for predicting no change", "least_change_taken_as_resolved": "57%"}, "Tauc gap": {"bar": "missed, with an error in a change of 23%, against a bar of 9% and 39% for predicting no change", "least_change_taken_as_resolved": "26%"}, "mean bond length": {"bar": "missed, with an error in a change of 2.7% among films, against a bar of 2% and 22% for predicting no change", "least_change_taken_as_resolved": "4%"}, "mean coordination number": {"bar": "missed, with an error in a change of 13% (15% among films), against a bar of 10% and 69% for predicting no change", "least_change_taken_as_resolved": "17%"}}}, "atoms_in_the_cell": {"La": 8, "Nb": 14, "O": 69, "Ti": 11}, "density_g_per_cm3": 4.894, "youngs_modulus_gpa": 88.68, "mean_coordination": 6.242, "mean_bond_length_angstrom": 2.139, "formation_energy_ev_per_atom": -3.246, "static_dielectric_constant": 27.47, "refractive_index": 2.202, "tauc_gap_ev": 4.212, "bulk_modulus_gpa": 91.697, "shear_modulus_gpa": 33.119, "electronic_dielectric_constant": 4.623, "hse06_gap_between_levels_at_gamma_ev": 4.016, "failures": [], "structure_from_the_learned_potential": {"cubic_cell_side_angstrom": 11.103, "positions_angstrom": {"La": [[5.931, 0.144, 1.805], [1.291, 8.257, 6.66], [6.513, 4.638, 7.789], [3.852, 1.433, 8.725], [7.74, 5.045, 3.171], [3.15, 3.902, 2.612], [5.323, 8.601, 8.589], [9.531, 10.265, 6.498]], "Nb": [[7.423, 2.78, 10.827], [0.454, 0.4, 9.506], [2.213, 7.031, 10.55], [10.471, 4.813, 0.681], [7.187, 8.38, 4.403], [4.407, 6.828, 4.962], [3.189, 10.132, 0.034], [1.568, 4.032, 6.052], [9.965, 3.744, 8.657], [10.75, 2.74, 3.782], [7.217, 0.977, 8.372], [5.123, 5.383, 0.164], [8.264, 9.995, 10.605], [4.732, 2.083, 5.371]], "O": [[1.637, 11.071, 1.058], [7.935, 8.472, 6.28], [6.791, 4.604, 10.351], [8.835, 9.653, 4.174], [6.168, 6.642, 4.156], [1.25, 3.739, 1.177], [1.797, 2.008, 9.851], [3.563, 5.79, 3.777], [0.097, 7.869, 4.62], [8.417, 10.505, 1.385], [4.681, 5.594, 9.132], [3.264, 3.284, 4.991], [10.132, 4.324, 2.47], [3.441, 6.306, 0.656], [8.068, 5.638, 6.295], [1.954, 5.854, 6.391], [11.004, 4.243, 7.221], [2.191, 5.227, 9.643], [6.5, 9.726, 10.686], [0.666, 10.477, 5.81], [5.566, 4.881, 1.857], [0.133, 4.08, 10.04], [3.591, 9.604, 7.172], [0.119, 10.302, 8.232], [6.267, 6.927, 11.088], [1.332, 1.542, 3.493], [2.77, 10.682, 4.291], [6.055, 2.248, 9.439], [3.076, 1.083, 6.402], [1.509, 8.698, 0.157], [3.801, 3.732, 0.035], [3.987, 1.601, 2.698], [6.311, 2.966, 4.617], [3.157, 8.24, 4.949], [7.975, 0.979, 10.298], [10.424, 10.614, 10.812], [10.515, 1.784, 8.766], [8.301, 10.433, 8.607], [0.599, 6.24, 0.267], [8.206, 2.945, 8.297], [8.99, 3.396, 4.523], [7.823, 0.993, 6.502], [10.896, 10.212, 2.823], [5.73, 11.025, 8.174], [8.779, 8.185, 10.405], [8.847, 5.841, 0.762], [10.53, 8.11, 1.624], [7.141, 7.038, 8.544], [5.525, 8.617, 5.641], [7.565, 0.882, 3.436], [4.437, 0.349, 10.84], [2.292, 10.744, 9.491], [4.597, 5.986, 6.642], [9.748, 1.057, 4.635], [6.803, 2.487, 1.36], [3.804, 10.103, 1.892], [10.094, 1.736, 2.277], [5.346, 2.524, 7.037], [2.518, 7.337, 8.615], [10.24, 7.793, 7.36], [9.033, 5.464, 8.993], [6.339, 9.354, 3.168], [2.778, 3.749, 7.578], [3.865, 8.514, 10.422], [0.549, 2.313, 5.749], [8.552, 7.205, 3.545], [9.187, 3.417, 10.968], [0.955, 4.198, 4.177], [5.229, 0.309, 5.053]], "Ti": [[9.304, 0.203, 2.915], [10.11, 8.373, 3.424], [4.11, 9.864, 5.529], [7.927, 1.894, 4.866], [1.988, 3.614, 10.621], [0.16, 9.635, 1.083], [7.928, 6.543, 10.335], [2.659, 0.374, 2.66], [8.614, 7.019, 7.272], [3.166, 5.56, 8.053], [1.598, 0.764, 5.342]]}}, "structure_relaxed_by_dft": {"cubic_cell_side_angstrom": 11.111, "positions_angstrom": {"La": [[5.93, 0.129, 1.803], [1.309, 8.265, 6.665], [6.508, 4.642, 7.799], [3.848, 1.473, 8.751], [7.745, 5.037, 3.228], [3.155, 3.893, 2.605], [5.355, 8.619, 8.608], [9.538, 10.263, 6.505]], "Nb": [[7.437, 2.773, 10.843], [0.447, 0.409, 9.522], [2.206, 7.034, 10.563], [10.474, 4.826, 0.686], [7.202, 8.384, 4.423], [4.417, 6.82, 4.971], [3.185, 10.142, 0.027], [1.569, 4.022, 6.047], [9.968, 3.753, 8.67], [10.771, 2.737, 3.759], [7.215, 0.985, 8.373], [5.134, 5.381, 0.143], [8.274, 9.996, 10.617], [4.746, 2.091, 5.388]], "O": [[1.632, 11.091, 1.049], [7.94, 8.478, 6.295], [6.801, 4.61, 10.36], [8.824, 9.657, 4.17], [6.173, 6.643, 4.163], [1.255, 3.748, 1.193], [1.781, 2.027, 9.855], [3.574, 5.773, 3.798], [0.097, 7.883, 4.613], [8.416, 10.516, 1.383], [4.685, 5.599, 9.141], [3.265, 3.268, 4.997], [10.142, 4.321, 2.476], [3.443, 6.314, 0.648], [8.068, 5.641, 6.282], [1.948, 5.851, 6.399], [11.018, 4.229, 7.235], [2.209, 5.224, 9.65], [6.502, 9.728, 10.693], [0.676, 10.488, 5.813], [5.575, 4.893, 1.843], [0.134, 4.105, 10.062], [3.591, 9.597, 7.176], [0.126, 10.331, 8.237], [6.258, 6.952, 11.062], [1.321, 1.539, 3.492], [2.791, 10.711, 4.304], [6.067, 2.259, 9.452], [3.072, 1.1, 6.432], [1.52, 8.711, 0.166], [3.808, 3.735, 0.016], [3.989, 1.594, 2.682], [6.33, 2.97, 4.633], [3.168, 8.246, 4.949], [7.979, 0.979, 10.311], [10.43, 10.588, 10.813], [10.515, 1.797, 8.791], [8.293, 10.443, 8.617], [0.603, 6.254, 0.263], [8.214, 2.953, 8.296], [9.017, 3.387, 4.522], [7.836, 0.992, 6.511], [10.89, 10.215, 2.826], [5.722, 11.052, 8.18], [8.787, 8.189, 10.399], [8.859, 5.855, 0.745], [10.523, 8.107, 1.618], [7.151, 7.036, 8.532], [5.538, 8.607, 5.665], [7.569, 0.886, 3.44], [4.449, 0.341, 10.842], [2.293, 10.767, 9.502], [4.601, 5.98, 6.655], [9.763, 1.044, 4.627], [6.812, 2.482, 1.368], [3.788, 10.102, 1.892], [10.098, 1.732, 2.256], [5.362, 2.531, 7.055], [2.493, 7.335, 8.62], [10.246, 7.822, 7.361], [9.042, 5.482, 8.979], [6.32, 9.367, 3.214], [2.789, 3.753, 7.581], [3.862, 8.522, 10.417], [0.538, 2.322, 5.739], [8.557, 7.21, 3.548], [9.193, 3.44, 10.958], [0.976, 4.2, 4.169], [5.224, 0.313, 5.083]], "Ti": [[9.306, 0.201, 2.918], [10.109, 8.378, 3.416], [4.128, 9.854, 5.535], [7.948, 1.892, 4.874], [1.981, 3.624, 10.639], [0.163, 9.631, 1.085], [7.925, 6.555, 10.338], [2.657, 0.369, 2.659], [8.631, 7.009, 7.275], [3.154, 5.564, 8.053], [1.612, 0.77, 5.354]]}}, "run_times": ["melt and quench on the learned potential PET-MAD-S 1.6 (with VASP's single points, to correct its pressure), 6 runs (101 to 104 atoms): 6,020 to 7,643 s each on 4 vCPUs (AMD EPYC, Intel Xeon).", "r²SCAN+rVV10 relaxation in VASP, 6 runs (101 to 104 atoms): 490 to 1,703 s each on 16 vCPUs (AMD EPYC, Intel Xeon).", "r²SCAN response to a field in VASP, 4 runs (101 to 104 atoms): 2,447 to 5,023 s each on 16 vCPUs (AMD EPYC, Intel Xeon).", "r²SCAN+rVV10 force constants in VASP, 4 runs (101 to 104 atoms): 728 to 1,877 s each on 16 vCPUs (AMD EPYC, Intel Xeon).", "r²SCAN+rVV10 elastic constants in VASP, 6 runs (101 to 104 atoms): 1,344 to 1,886 s each on 16 vCPUs (AMD EPYC, Intel Xeon).", "HSE06 levels in VASP, 4 runs (101 to 104 atoms): 437 to 588 s each on 16 vCPUs (AMD EPYC, Intel Xeon).", "r²SCAN optical spectrum in VASP, 4 runs (101 to 104 atoms): 830 to 1,570 s each on 16 vCPUs (AMD EPYC, Intel Xeon).", "r²SCAN response to a field in VASP (again, by damped steps, as the Born charges had missed their sum rule), 2 runs (101 to 102 atoms): 3,202 to 7,106 s each on 16 vCPUs (AMD EPYC, Intel Xeon)."]}